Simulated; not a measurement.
{"formula": "Ca4CoO6", "space_group": "R-3c", "property": "band gap and magnetic moments under pressure", "method": {"name": "r²SCAN+U (U = 2.3 eV on Co), from cells of slightly less and more volume with the shape and atoms relaxed, at 0 K", "program": "dft", "known_error": "In our tests of r²SCAN on nine mostly stiff crystals without moments, the gap's dE/d ln V was on average 1.0 eV from the measured one and its dE/dP 7 meV per GPa, though a soft crystal's error per GPa can be many times that, and those tests say nothing of a magnet's slopes."}, "notes": ["The remaining notes are on the crystal's structure and ground state.", "In our tests on oxides, the gap in r²SCAN with a U missed measured ones by 0.5 eV on average, and was about as often too wide as too narrow.", "r²SCAN+U can choose the wrong magnetic order, or give one to a crystal that really has none."], "caution": "Some of these results are doubtful; see the notes after them.", "values": {"gap_slope_with_pressure_meV_per_GPa": null, "gap_slope_with_log_volume_eV": null, "least_direct_gap_slope_with_log_volume_eV": null, "log_moment_slope_with_log_volume": 1.18, "hydrostatic_bulk_modulus_GPa": 124}, "structure": {"cell": {"a": 9.114, "c": 11.065}, "sites": [["Ca", "6a", 0, 0, 0.25], ["Ca", "18e", 0.369, 0, 0.25], ["Co", "6b", 0, 0, 0], ["O", "36f", 0.0293, 0.1846, 0.4003]], "relaxed_in": "r²SCAN+U (U = 2.3 eV on Co)", "starting_structure": "a calculated one from the Alexandria database"}, "ground_state": {"method": "r²SCAN+U", "program": "dft", "energy_above_hull_meV_per_atom": 20, "band_gap_eV": 1.82, "magnetic_order": "antiferromagnetic"}, "notes_on_the_results": {"notes": ["With 2% less and more volume (steps of 0.02 in ln V), and the shape and atoms relaxed, in the same magnetic order, the pressure changes by +2.59 and −2.36 GPa, which is a bulk modulus of 124 GPa. Each 1% of volume changes a by 0.36% and c by 0.28%.", "The r²SCAN+U gap changes by −41 meV when squeezed and by +28 meV when stretched. Those make no single slope. The squeezed side alone gives a dE/d ln V of 2.06 eV and the stretched side 1.41, and neither counts as a result.", "The least direct gap changes by −41 meV when squeezed and by +28 meV when stretched. Those make no single slope. The squeezed side alone gives a dE/d ln V of 2.06 eV and the stretched side 1.41, and neither counts as a result.", "The integral of the spin density's size, which is 0.14 μB per atom, changes by −2.30% when squeezed and by +2.44% when stretched, so d ln m/d ln V is 1.18."]}, "run_times": {"this_property": ["r²SCAN+U relaxation in a fixed cell, 7 runs (22 atoms, 128 k-points, spin-polarised): from 65 s (2 steps) to 2.6 min (4 steps) on 16 vCPUs (AMD EPYC), summing to 11 min.", "r²SCAN+U single point with band energies, 3 runs (22 atoms, 128 k-points, bands at 68 k-points, spin-polarised): 48 to 61 s each on 16 vCPUs (AMD EPYC), summing to 2.8 min.", "Together these used 3.7 vCPU-hours."]}}